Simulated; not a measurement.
{"series": "ScBr3*, on the clean faces of conductors", "what_changes": "the face", "about": "These values are gathered from the members' own records, and the series may have further members that aren't given here. A pair of members is compared in the methods that have both. The methods disagree on it if two put it in opposite orders, each by more than any stated margin, and it's otherwise too close to tell if one is within that margin. Signs are counted likewise. A percentage is null where the mean size is within the margin. Agreement between methods doesn't show that they're right.", "quantities": [{"quantity": "the energy of ScBr3(g) → ScBr3*, in eV", "methods_and_checks": ["Plane-wave PAW DFT. rev-vdW-DF2 made the structures and vibrations, from starts that learned potentials proposed, and r²SCAN+rVV10, optB88-vdW and RPBE are single points on those structures. optB88-vdW is close kin to rev-vdW-DF2, so their agreement shows little, and RPBE has no dispersion, so it binds large fragments too weakly. A star marks what is adsorbed. Each fragment is alone in its cell on a clean face, where a film that grows is crowded and rough. Energies are electronic, with no zero-point energy unless they say so. Against 9 binding energies of H, O and small molecules on Ru, Rh and Ir, derived from measurements, the mean absolute error was 0.33 eV (29% of the mean size) in rev-vdW-DF2, 0.49 (43%) in r²SCAN+rVV10, 0.33 (29%) in optB88-vdW and 0.29 (25%) in RPBE. In rev-vdW-DF2, all of them were too strong. RPBE's error is mostly that of NH₃ and two alkanes, which it binds too weakly or not at all. In rev-vdW-DF2, 7 differences between them of over 0.2 eV (0.61 on average) were 25% off, and 100% had the right sign. So rev-vdW-DF2 missed our pass mark (0.2 eV and 25%, with differences under 50% off and 85% right in sign). Trends between faces are barely tested. No measured case had a halogen, a precursor or a large ligand, or was on Mo or a compound. In all 26 whole reactions that were checked against tabulated enthalpies (of metal halides, carbonyls and RuO₄), all four methods put the way from the gaseous precursor to the film too far uphill, by a mean 1.6 to 1.9 eV a molecule (47% to 57% of the mean size). Their spread doesn't show this error, and how it's shared among the steps is unknown."], "members": [{"member": "Al₃Sc(111)", "rev-vdW-DF2": -3.21, "r²SCAN+rVV10": -3.36, "optB88-vdW": -3.29, "RPBE": -1.97}, {"member": "ScSi(010)", "rev-vdW-DF2": -4.05, "r²SCAN+rVV10": -4.27, "optB88-vdW": -4.17, "RPBE": -2.83}], "agreement": {"margin": 0.05, "all methods but RPBE": {"on_each_member's_sign": {"agree": 2, "disagree": 0}, "on_each_pair's_order": {"agree": 1, "disagree": 0}}, "all methods": {"on_each_member's_sign": {"agree": 2, "disagree": 0}, "on_each_pair's_order": {"agree": 1, "disagree": 0}}, "r²SCAN+rVV10 against rev-vdW-DF2": {"on_each_member's_sign": {"agree": 2, "disagree": 0}, "on_each_pair's_order": {"agree": 1, "disagree": 0}, "mean_difference": -0.185, "mean_absolute_difference_as_percent_of_the_mean_size": 5.1, "mean_absolute_difference_in_changes_between_members_as_percent_of_their_mean_size": 8.3}, "optB88-vdW against rev-vdW-DF2": {"on_each_member's_sign": {"agree": 2, "disagree": 0}, "on_each_pair's_order": {"agree": 1, "disagree": 0}, "mean_difference": -0.1, "mean_absolute_difference_as_percent_of_the_mean_size": 2.8, "mean_absolute_difference_in_changes_between_members_as_percent_of_their_mean_size": 4.8}, "RPBE against rev-vdW-DF2": {"on_each_member's_sign": {"agree": 2, "disagree": 0}, "on_each_pair's_order": {"agree": 1, "disagree": 0}, "mean_difference": 1.23, "mean_absolute_difference_as_percent_of_the_mean_size": 33.9, "mean_absolute_difference_in_changes_between_members_as_percent_of_their_mean_size": 2.4}}}]}